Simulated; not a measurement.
{"formula": "EuGdAgTe3", "space_group": "P2_1/m", "property": "orbital make-up of the electronic states", "method": {"name": "r²SCAN+rVV10, with Löwdin's projections of the states", "program": "our DFT code", "known_error": "In our tests on 61 crystals, our DFT code and VASP agreed within 0.05 eV on a centre and 1 point on a share nine times in ten, but another choice of orbitals often changes a share by 10 to 60% of itself, and typically moves a centre by 0.1 eV, or by 0.3 for an early metal's d and 0.7 for a metal's p."}, "notes": ["Our DFT code projects the states on free atoms' orbitals, made orthogonal by Löwdin's method, and our own script averages over energy, so counts and shares are approximate.", "A shell's centre is the mean energy of the middle 80% of its filled states, over all its element's atoms, and its marks are the means around their 10% and 90% points. Its count includes its share of the bonds, so a formally empty shell has one too.", "r²SCAN puts Gd's filled 4f states about 3 eV too high, and its empty ones too low.", "Energies are from the Fermi level, and states are counted down to −12 eV, or −17 for Eu 5d, Gd 5d, Te 5s and Te 5p. A shell may have gaps between its marks, so its centre is a mean and needn't be a level. Weight in a distant band can pull a mark far out, and the centre too.", "Densities of states are of both spins, and are converged to about 5%, except beside narrow peaks and in dips. Those at the Fermi level are averaged over about 0.1 eV, so beside a steep edge they take in its tail.", "Most metals' empty p shells aren't projected on, so their neighbours' counts and shares take in part of that weight.", "The d shells of Eu and Gd are wide enough to take in part of the neighbours' states, so their weight in the filled states and at the Fermi level can be too high.", "The remaining notes are on the crystal's structure and ground state.", "r²SCAN can make the volume of a compound of divalent Eu 5% too small."], "caution": "Some of these results are doubtful; see the notes after them.", "structure": {"cell": {"a": 8.833, "b": 4.377, "c": 9.845, "beta": 103.64}, "sites": [["Ag", "2e", 0.0824, 0.25, 0.0808], ["Eu", "2e", 0.1926, 0.25, 0.7477], ["Gd", "2e", 0.677, 0.25, 0.6679], ["Te", "2e", 0.0883, 0.25, 0.3692], ["Te", "2e", 0.5717, 0.25, 0.3409], ["Te", "2e", 0.7399, 0.25, 0.9884]], "relaxed_in": "r²SCAN+rVV10", "starting_structure": "a calculated one from the Open Quantum Materials Database"}, "values": {"filled_shells": {"Ag 4d": {"electrons_per_atom": 9.9, "centre_eV": -5.05, "lower_mark_eV": -5.7, "upper_mark_eV": -3.4}, "Eu 5d": {"electrons_per_atom": 1.5, "centre_eV": null, "lower_mark_eV": null, "upper_mark_eV": -1.7}, "Eu 4f": {"electrons_per_atom": 6.9, "centre_eV": -0.11, "lower_mark_eV": -0.2, "upper_mark_eV": -0.1}, "Gd 5d": {"electrons_per_atom": 2.0, "centre_eV": null, "lower_mark_eV": null, "upper_mark_eV": -1.7}, "Gd 4f": {"electrons_per_atom": 7.1, "centre_eV": -6.13, "lower_mark_eV": -6.2, "upper_mark_eV": -6.1}, "Te 5s": {"electrons_per_atom": 1.7, "centre_eV": -11.54, "lower_mark_eV": -11.9, "upper_mark_eV": -10.1}, "Te 5p": {"electrons_per_atom": 4.6, "centre_eV": -3.01, "lower_mark_eV": -4.9, "upper_mark_eV": -1.6}}, "states_at_the_fermi_level_per_eV_per_atom": 0.15, "mean_states_per_eV_per_atom_in_ranges_from_the_fermi_level": {"−1.5 to 0 eV": 0.91, "−0.3 to 0 eV": 3.89, "0 to 0.3 eV": 0.027, "0 to 1.5 eV": 0.97}, "shares_at_the_fermi_level_percent": {"Eu 4f": 97, "Te 5p": 2, "Gd 5d": 1, "Eu 5d": 1}, "states_at_the_fermi_level_per_eV_per_atom_of_its_element": {"Ag 4d": 0.001, "Eu 5d": 0.005, "Eu 4f": 0.86, "Gd 5d": 0.006, "Gd 4f": 0.0, "Te 5s": 0.0, "Te 5p": 0.005}}, "ground_state": {"method": "r²SCAN+rVV10", "program": "our DFT code", "energy_above_hull_meV_per_atom": 0, "magnetic_order": "ferromagnetic", "kind_of_order_is_decided_in_this_method": false}, "notes_on_the_results": {"notes": ["Part of Eu 5d lies far down, among the s bands, which pull its lower mark down to −11.5 eV, and can pull its centre too, which comes out at −4.28 eV, so neither is given as a value.", "Part of Gd 5d lies far down, among the s bands, which pull its lower mark down to −9.8 eV, and can pull its centre too, which comes out at −3.60 eV, so neither is given as a value.", "Averaged over about 0.1 eV, the curve that gives the ranges' means has 2.344 at its own Fermi level, so the figures at the Fermi level depend much on how the states are smeared and sampled.", "Within 1.5 eV of the Fermi level the density of states, per eV and atom and averaged over about 0.1 eV, is highest (5.74) at −0.10 eV. It stays above half of that from −0.23 to −0.03 eV. Unaveraged, it is under 0.002, as in a gap or a very light band, from about −0.78 to −0.33 eV.", "These states are calculated without spin–orbit coupling, which would split Eu 4f, Gd 4f and Te 5p.", "The remaining notes are on the crystal's structure and ground state.", "The crystal's relaxation moved far from the starting structure.", "The magnetic order is undecided, since the lowest states are too close to rank with confidence.", "r²SCAN puts europium's filled 4f states too high, which often closes a gap, and then makes its magnetic order unreliable. In that functional the crystal's electrons nearly fill whole bands, so the real one may well be a semiconductor.", "r²SCAN+rVV10 can choose the wrong magnetic order in a metal."]}, "run_times": {"this_property": ["Our DFT code, r²SCAN+rVV10 single point with density of states (12 atoms, 128 k-points, 840-point k-mesh for the density of states, spin-polarised): 4.3 min on 16 vCPUs (Intel Xeon)."]}}